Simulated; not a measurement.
{"formula": "Ba2Sr4Bi3F2", "space_group": "I4/mmm", "property": "plasma frequency and Fermi velocity", "method": {"name": "r²SCAN+rVV10", "program": "The DFT code and BoltzTraP2 26.3.1", "known_error": "In our tests on 28 metals, its plasma frequencies missed the measured ones by 13% in the median and were mostly too high, most of all in the magnets Fe and FeSn, at 1.7 and 2.6 times the measured."}, "notes": ["BoltzTraP2 interpolated the bands from 157 irreducible k-points. The sums over the Fermi surface are at 300 K, without spin–orbit coupling. The plasma frequency is Drude's, unscreened. All electrons are taken to have one mean free path λ, which isn't calculated. Correlations that make electrons heavier are left out.", "These are the figures of the magnetic order that is given, and can change much with that order."], "caution": "The crystal's structure or ground state is in some doubt; see the notes after the results.", "values": {"plasma_frequency_eV": 1.49, "rms_fermi_velocity_1e5_m_per_s": 2.38, "resistivity_times_mean_free_path_1e-16_ohm_m2": 59.8, "lowest_plasma_frequency_eV": 0.47, "highest_plasma_frequency_eV": 1.8, "resistivity_times_mean_free_path_along_best_axis_1e-16_ohm_m2": 41.3, "resistivity_times_mean_free_path_along_worst_axis_1e-16_ohm_m2": 570, "spin_polarisation_of_current_percent": 24}, "structure": {"cell": {"a": 5.139, "c": 27.444}, "sites": [["Ba", "4e", 0, 0, 0.299], ["Sr", "8g", 0, 0.5, 0.0809], ["Bi", "2a", 0, 0, 0], ["Bi", "4e", 0, 0, 0.1674], ["F", "4e", 0, 0, 0.4094]], "relaxed_in": "r²SCAN+rVV10", "starting_structure": "a calculated one from the Alexandria database"}, "ground_state": {"method": "r²SCAN+rVV10", "program": "dft", "energy_above_hull_meV_per_atom": 62, "magnetic_order": "ferromagnetic", "kind_of_order_is_decided_in_this_method": false}, "notes_on_the_results": {"notes": ["The plasma frequency is 1.80 eV in the ab plane and 0.47 along c, with a root mean square of 1.49.", "The resistivity times λ is 41.3 × 10⁻¹⁶ Ω m² in the ab plane and 570 along c, with a harmonic mean of 59.8.", "The mean plasma frequency is 1.18 eV for the majority spin and 0.92 eV for the minority spin, which add in squares. In these sums the two spins have 0.41 and 0.09 states per eV and atom, with root-mean-square velocities of 2.07 and 3.49 × 10⁵ m/s. With one relaxation time, the current's spin polarisation is 24%, in favour of the majority spin.", "The remaining notes are on the crystal's structure and ground state.", "The magnetic order is undecided, since no order with opposed spins was tried. DFT often gives a metal weak moments that the real one lacks, so this one's may not be real."]}, "run_times": {"this_property": ["r²SCAN+rVV10 single point with band energies, 5 runs (11 atoms, 256 k-points, spin-polarised): from 16 s (bands at 30 k-points) to 76 s (bands at 320 k-points) on 16 vCPUs (AMD EPYC), summing to 3.8 min.", "BoltzTraP2, band interpolation and Boltzmann transport, 3 runs (11 atoms, 12 bands): from 4 s (30 irreducible k-points) to 5 s (157 irreducible k-points) on 4 vCPUs (Intel Xeon), summing to 13 s.", "Together these used 61 vCPU-minutes."]}}